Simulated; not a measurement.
{"formula": "CaMg3Ag4", "space_group": "P4/mmm", "property": "electric field gradients and quadrupole couplings", "method": {"name": "r²SCAN", "program": "dft", "known_error": "In our tests on 74 crystals, 83 quadrupole couplings of various elements lay typically 10% from the measured ones, and within 25% four times in five, though small ones can be far off."}, "notes": ["The gradients are for atoms at rest. Vzz is the tensor's principal value of largest size. A coupling is the size of eQVzz/h, for the isotope's tabulated quadrupole moment Q (Stone, IAEA, INDC(NDS)-0833, 2021). A site's number counts its element's sites in the structure's order."], "caution": "Some of these results are doubtful; see the notes after them.", "structure": {"cell": {"a": 4.824, "c": 6.837}, "sites": [["Ca", "1a", 0, 0, 0], ["Mg", "1b", 0, 0, 0.5], ["Mg", "1c", 0.5, 0.5, 0], ["Mg", "1d", 0.5, 0.5, 0.5], ["Ag", "4i", 0, 0.5, 0.2742]], "relaxed_in": "r²SCAN", "starting_structure": "a calculated one from the Alexandria database"}, "values": {"sites": {"Ca": {"Vzz_1e21_V_per_m2": -0.28, "asymmetry": 0.0, "isotope": "43Ca", "quadrupole_coupling_size_MHz": 0.275, "highest_NQR_line_MHz": 0.059}, "Mg1": {"Vzz_1e21_V_per_m2": 0.09, "asymmetry": 0.0, "Vzz_axis": "along c", "isotope": "25Mg", "quadrupole_coupling_size_MHz": 0.455, "highest_NQR_line_MHz": 0.137}, "Mg2": {"Vzz_1e21_V_per_m2": 0.1, "asymmetry": 0.0, "Vzz_axis": "along c (towards a neighbouring Mg)", "isotope": "25Mg", "quadrupole_coupling_size_MHz": 0.461, "highest_NQR_line_MHz": 0.138}, "Mg3": {"Vzz_1e21_V_per_m2": 0.45, "asymmetry": 0.0, "Vzz_axis": "along c", "isotope": "25Mg", "quadrupole_coupling_size_MHz": 2.17, "highest_NQR_line_MHz": 0.652}, "Ag": {"Vzz_1e21_V_per_m2": 1.69, "asymmetry": 0.55}}}, "ground_state": {"method": "r²SCAN", "program": "dft", "energy_above_hull_meV_per_atom": 42, "magnetic_order": "none"}, "notes_on_the_results": {"notes": ["At Mg1, a coarser mesh of k-points changes the gradient by 10%.", "At Mg2, a coarser mesh of k-points changes the gradient by 10%.", "At Mg3, a coarser mesh of k-points changes the gradient by 5%.", "At Ca and Ag, a coarser mesh of k-points may change the gradient by up to a quarter, or by 0.04 × 10²¹ V/m² where it is small."]}, "run_times": {"this_property": ["r²SCAN single point with electric field gradients (8 atoms, 2,592 k-points): 12 s on 16 vCPUs (AMD EPYC).", "r²SCAN single point with electric field gradients (8 atoms, 1,210 k-points): 20 s on 4 vCPUs (AMD EPYC).", "Together these used 4.5 vCPU-minutes."]}}